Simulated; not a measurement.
{"formula": "Te4O9", "space_group": "R-3", "property": "point defect", "of": {"defect": "interstitial H"}, "method": {"name": "HSE06 supercell at one k-point, with the atoms held where r²SCAN+rVV10 left them after a search in PBEsol, and corrected for its size", "program": "VASP 6.6.1, with our DFT code for the band gap and the permittivities, and pydefect 0.10.1 for the correction", "known_error": "This sort of defect wasn't checked systematically, but donors' levels deeper than 0.1 eV were 0.3 eV from measured ones on average, and anion vacancies' 0.5 eV."}, "notes": ["Charges from +1 to −1 were calculated, in a supercell of 104 atoms whose images lie 11.8 Å apart. There, at one mean-value k-point, away from Γ, VASP relaxed 13 defect structures with PBEsol, and then, with r²SCAN+rVV10, the best at each charge that the defect held. A relaxation stops, often at its first step in the second functional, once it is predicted to gain under 4 meV more in the first or 8 meV in the second, and that gain is counted. One that runs out of steps may have up to 50 meV left. The size correction (after Kumagai and Oba) uses a static permittivity of 7 to 22 by axis.", "Only its likeliest places were calculated, so a lower one may have been missed. Only the nearest neighbours are listed, so longer bonds may be left out.", "The remaining notes are on the crystal's structure and ground state.", "The gap in r²SCAN+rVV10 is typically 20 to 30% too narrow, by our tests."], "caution": "Some of these results are doubtful; see the notes after them.", "structure": {"cell": {"a": 9.327, "c": 14.463}, "sites": [["Te", "6c", 0, 0, 0.1817], ["Te", "18f", 0.0214, 0.2847, 0.5808], ["O", "18f", 0.0187, 0.1736, 0.2593], ["O", "18f", 0.0303, 0.7713, 0.5461], ["O", "18f", 0.0328, 0.1795, 0.9004]], "relaxed_in": "r²SCAN+rVV10", "starting_structure": "a measured one from the Crystallography Open Database"}, "values": {"host_band_gap_eV": 3.57, "stable_charges": null, "transition_levels": [{"charges": "+1/-1", "above_valence_band_eV": null, "below_conduction_band_eV": null}]}, "ground_state": {"method": "r²SCAN+rVV10", "program": "our DFT code", "energy_above_hull_meV_per_atom": 0, "magnetic_order": "none"}, "notes_on_the_results": {"notes": ["VASP then ran HSE06 on two of the defect's structures and on the perfect cell, with the atoms held. Those are the states that were stable in r²SCAN or might become so, and the hybrid hasn't tested any other charge. The valence-band top is the perfect cell's highest level, moved by r²SCAN's step from its k-point to the true top, and the gap of 3.6 eV is HSE06's by our DFT code. These values leave out spin–orbit coupling, which hardly changes the ground state's gap.", "As the Fermi level rises through the gap, the defect's charge seems to go from +1 to −1. (+1/−1) isn't settled: at a charge of 0, the search for a trapped electron found only one that has at most a quarter of its orbital on any one atom, and whose depth this method can't give. Such a carrier can still be a small polaron that one atom shares with its neighbours. By r²SCAN or r²SCAN+rVV10, with the self-interaction taken out, most that we examined had over two thirds of their orbital on seven atoms. Whatever that state's energy, the charges +1 and −1 cross 2.58 eV above the valence-band top and 0.99 eV below the conduction-band bottom, so the donor level is at least that deep. The charge of −1 may not be stable at all, since the state at a charge of 0 may lie lower.", "Counting from the valence-band top, the study from r²SCAN+rVV10's energies, in the same gap, has (+1/−1) unsettled at 2.57 eV.", "At a charge of +1, it has 1 O at 1.01 Å. At a charge of −1, it has 1 O at 1.01 Å, and one O atom has moved 0.8 Å towards it.", "HSE06 often makes so wide a gap too narrow, by a few tenths of an eV or, in the widest, by over 2 eV, so levels may lie further from one edge or both than is given, and one just inside the true gap may be missed."]}, "run_times": {"this_property": ["Our DFT code, r²SCAN single point (26 atoms, 32 k-points): 16 s on 4 vCPUs (Intel Xeon).", "Our DFT code, r²SCAN single point (26 atoms, 5×5×5 k-mesh): 8 s on 16 vCPUs (Intel Xeon).", "Our DFT code, r²SCAN single point with band energies, 3 runs (26 atoms, 32 k-points): from 12 s (bands at 15 k-points) to 16 s (bands at 48 k-points) on 16 vCPUs (AMD EPYC), summing to 43 s.", "Our DFT code, r²SCAN single point with band energies (26 atoms, 50 k-points, bands at 4 k-points): 10 s on 4 vCPUs (AMD EPYC).", "Our DFT code, HSE06 single point with band energies (26 atoms, 32 k-points, bands at 1 k-point): 55 s on 16 vCPUs (AMD EPYC).", "Our DFT code, r²SCAN DFPT Γ-point phonons, permittivity and Born charges with their ground state (26 atoms, 50 k-points, 72-point k-mesh for the field's response in a reduced basis): 12 min on 16 vCPUs (AMD EPYC).", "pydefect, finite-size charge corrections, 23 runs: 2 to 4 s each on 4 vCPUs (Intel Xeon), summing to 62 s.", "Its runs, timed or not, include those on the perfect crystal, and the semilocal search for the defect's structures."]}}